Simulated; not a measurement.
{"title": "First ligand exchange, on amorphous HfO₂ with 6.7 OH per nm²: AlEt₃ monomer binds at O–H and loses Et as C₂H₆", "sort": "first ligand exchange", "process": "Steps of this sort occur in a precursor's half-cycle of atomic layer deposition. These molecules and this surface are one of many combinations that were calculated for comparison, and need not be a working process.", "equation": "O–H* + AlEt₃ → O–AlEt₂* + C₂H₆", "notation": "A star marks what is bound to the surface. Et is ethyl. AlEt₃ arrives as a monomer. Such compounds can form dimers or chains, and the energies leave out what it takes to part those.", "surface": "amorphous HfO₂ with 6.7 OH per nm²", "molecules": ["AlEt₃, triethylaluminium", "C₂H₆, ethane"], "series": [{"series": "on several surfaces: AlEt₃ monomer binds at X–H and loses Et as C₂H₆", "what_changes": "the surface", "here": "amorphous HfO₂ with 6.7 OH per nm²"}, {"series": "on amorphous HfO₂ with 6.7 OH per nm²: AlL₃ binds at O–H and loses L as HL", "what_changes": "the ligand L", "here": "Et (monomer)"}, {"series": "on amorphous HfO₂ with 6.7 OH per nm²: AlEt₃ monomer loses one Et after another, the first as it arrives from the gas", "what_changes": "the number of ligands already lost", "here": 0}], "method": {"slab": "The slab was cut from a glass that the learned potential PET-MAD-S 1.6 quenched from the melt, and that r²SCAN+rVV10 relaxed to zero stress. Its lower part is held, and carries three split water molecules. That potential placed the water, and annealed the slab, and r²SCAN+rVV10 then chose among several forms. This is one patch of 1.2 nm² of one glass, whose sites differ from each other and from other patches'. For this record DFT relaxed all but the 49 held atoms of the slab's 105 (Hf₂₈H₁₄O₆₃), in a periodic cell of 11.05 by 10.82 Å at 92° (1.19 nm²) that is 30 Å high.", "dft": "Plane-wave PAW DFT in our DFT code, with a cutoff of 540 eV (around which the plane waves fade out), the Γ point alone, Gaussian smearing of 0.01 eV and a dipole correction. Each gas is one molecule in a box, at the same cutoff. Structures were converged on r²SCAN+rVV10's own forces, to 0.03 eV/Å unless a doubt says otherwise, by our optimiser, in which a learned potential only chooses the next point. Each energy is then a single point with a search for lower electronic states, magnetic ones included. The values in HSE06-D3(BJ), rev-vdW-DF2, RPBE and ωB97M-V are such single points on r²SCAN+rVV10's structures, and not those methods' own minima or saddles. RPBE has no dispersion term, so can put a state that dispersion binds, as it does a large adsorbed molecule, far too high.", "search": "Paths were searched with the potential PET-MAD (PET-MAD-S 1.6, learned from r²SCAN without spin), with D3(BJ) added. From 32 choices of reacting atoms it relaxed 242 poses with the bonds half made, tried to climb from 36 of them to saddles, and drove the bonds from 20 other starts, and found 50 paths, repeats included. The choices were of these sorts: at an OH bonded to one Hf, with that group's own hydrogen; at an OH bonded to two Hf, with that group's own hydrogen; at an OH bonded to one Hf, with the proton of a neighbour, an OH bonded to one Hf; at an OH bonded to one Hf, with the proton of a neighbour, an OH bonded to two Hf; at an OH bonded to two Hf, with the proton of a neighbour, an OH bonded to two Hf; at an OH bonded to two Hf, with that group's own hydrogen, from a start that also touches an OH bonded to one Hf; at an OH bonded to one Hf, with that group's own hydrogen, from a start that also touches an OH bonded to two Hf; at an OH bonded to two Hf, with that group's own hydrogen, from a start that also touches an O atom bonded to three Hf. A second learned potential made 192 further searches for saddles and relaxed 200 poses of the adsorbed gas. 7 of the lowest paths were then tried in DFT. The record gives one that runs downhill from the gas if there is one, and otherwise the lowest, preferring those without side reactions. Each saddle has a negative curvature in DFT, and was followed down on both sides. A lower path, or another reaction altogether, may exist. Any barrier between the gas and the path's start wasn't searched for in DFT.", "zero_point_terms": "They are harmonic, from the vibrations of 20 atoms at and around the reacting bonds, with all the others held. Each is for r²SCAN+rVV10's own states, and needn't suit a method whose value is between others. None is given for a value whose free molecule isn't wholly among those atoms.", "warnings": "The optimiser's points go through the program's interface for dynamics, which can warn of a trajectory's energy whenever the search jumps to an unrelated structure. A real change of electronic state at a given structure shows against its single point, and is then listed as a doubt."}, "known_errors": ["This sort of step missed our check against measurements. Against 4 measured apparent activation energies, of silanes with silica's OH and of water with Al–CH₃, with zero-point terms added, r²SCAN+rVV10 was off by 0.27 eV on average (31% of their mean size), and too low in 2. On the same structures the error was 0.26 eV (30%) in HSE06-D3(BJ), 0.28 eV (33%) in rev-vdW-DF2, 0.48 eV (56%) in RPBE. Of 5 differences over 0.3 eV between those cases, r²SCAN+rVV10 had the right sign in 3, and was off by 0.45 eV (55%) on average. One reference was measured in supercritical CO₂, and one is our slope through two measured rates. No barrier of a metal precursor, or on a nitride, was checked. As a rough test of energies, one molecule's ligand exchanges in r²SCAN+rVV10 released this share of a whole cycle's measured heat, which includes the film's condensation: 72% for Al₂O₃.", "In 97 random steps of this kind, searched with one potential, a second search with twice the tries found a path more than 0.1 eV lower, or one with no barrier, in 16, where barriers averaged 0.9 eV. Three slower ones hadn't ended, and neither search can find a mechanism that wasn't among its routes.", "On our structures, mostly of non-metals, VASP's single points repeated 133 of r²SCAN+rVV10's barriers to 0.008 eV on average (1% of their mean size), and 159 reaction energies to 0.012 eV (1%). A finer k-mesh moved such values by under 0.01 eV on average (under 1%), and by 0.17 eV at most.", "Energies are electronic ones, extrapolated to no smearing, with no zero-point, thermal or entropy terms and no spin–orbit coupling. They hold for this slab and coverage, and the slab's size wasn't varied for this case."], "reacting_bonds": {"site_and_mechanism": "at an OH bonded to two Hf, with that group's own hydrogen, from a start that also touches an OH bonded to one Hf", "bonds_to_form": ["H95–C115", "Al106–O94"], "bonds_to_break": ["O94–H95", "Al106–C115"], "pairs_that_the_search_drew_together": ["Al106–O103"]}, "outcome": "One saddle was found on the path.", "values": [{"quantity": "barrier", "definition": "The energy of the saddle less that of the adsorbed complex. The path itself starts 0.22 eV above the latter, and no barrier between those two was calculated.", "eV": {"r²SCAN+rVV10": 0.45, "HSE06-D3(BJ)": 0.57, "rev-vdW-DF2": 0.38, "RPBE": 0.2, "ωB97M-V": 0.67}, "agreement": "The slab's 4 methods with dispersion span 0.29 eV, or 64% of r²SCAN+rVV10's value.", "zero_point_term_to_add_eV": {"r²SCAN+rVV10": -0.07}}, {"quantity": "saddle's energy from the gas", "definition": "The energy of the saddle less that of the reactants apart. It's negative where the saddle lies below the gas's level.", "eV": {"r²SCAN+rVV10": -1.55, "HSE06-D3(BJ)": -1.57, "rev-vdW-DF2": -1.28, "RPBE": -0.06, "ωB97M-V": -1.33}, "agreement": "The slab's 4 methods with dispersion agree on the sign, and span 0.29 eV, or 19% of r²SCAN+rVV10's value. RPBE, without dispersion, has the same sign as r²SCAN+rVV10."}, {"quantity": "reverse barrier", "definition": "The energy of the saddle less that of the path's end.", "eV": {"r²SCAN+rVV10": 2.08, "HSE06-D3(BJ)": 2.2, "rev-vdW-DF2": 2.0, "RPBE": 1.95, "ωB97M-V": 2.24}, "agreement": "The slab's 4 methods with dispersion span 0.24 eV, or 12% of r²SCAN+rVV10's value.", "zero_point_term_to_add_eV": {"r²SCAN+rVV10": -0.14}}, {"quantity": "adsorption energy", "definition": "The energy of the adsorbed complex less that of the reactants apart. It's negative where the gas binds, before it reacts. Only places near the reacting sites were searched.", "eV": {"r²SCAN+rVV10": -2.01, "HSE06-D3(BJ)": -2.14, "rev-vdW-DF2": -1.66, "RPBE": -0.26, "ωB97M-V": -2.0}, "agreement": "The slab's 4 methods with dispersion agree on the sign, and span 0.48 eV, or 24% of r²SCAN+rVV10's value. RPBE, without dispersion, has the same sign as r²SCAN+rVV10."}, {"quantity": "reaction energy", "definition": "The energy of the products apart less that of the reactants apart. It's negative where the step releases energy. The surface after was relaxed from this path's end, and may not be in its lowest form.", "eV": {"r²SCAN+rVV10": -3.32, "HSE06-D3(BJ)": -3.36, "rev-vdW-DF2": -2.99, "RPBE": -2.17, "ωB97M-V": -3.23}, "agreement": "The slab's 4 methods with dispersion agree on the sign, and span 0.37 eV, or 11% of r²SCAN+rVV10's value. RPBE, without dispersion, has the same sign as r²SCAN+rVV10."}, {"quantity": "reaction energy to the lowest product found", "definition": "The same equation's energy, to the lowest product of a separate search over sites and conformers, which a learned potential proposed and DFT relaxed. No path to that product was calculated. This case's series take this value. Its route or site, before it relaxed: at an OH bonded to one Hf, with the proton of a neighbour, an OH bonded to two Hf. In it O72 is bonded to Al106, Hf74 and Hf55; O103 is bonded to H104, Al106 and Hf55; Al106 is bonded to O72, O103, C122 and C108.", "eV": {"r²SCAN+rVV10": -3.54, "HSE06-D3(BJ)": -3.61, "rev-vdW-DF2": -3.24, "RPBE": -2.36, "ωB97M-V": -3.52}, "agreement": "The slab's 4 methods with dispersion agree on the sign, and span 0.37 eV, or 10% of r²SCAN+rVV10's value. RPBE, without dispersion, has the same sign as r²SCAN+rVV10."}, {"quantity": "reaction energy before anything leaves", "definition": "The energy of the path's end less that of the reactants apart.", "eV": {"r²SCAN+rVV10": -3.63, "HSE06-D3(BJ)": -3.76, "rev-vdW-DF2": -3.28, "RPBE": -2.01, "ωB97M-V": -3.57}, "agreement": "The slab's 4 methods with dispersion agree on the sign, and span 0.48 eV, or 13% of r²SCAN+rVV10's value. RPBE, without dispersion, has the same sign as r²SCAN+rVV10."}, {"quantity": "desorption energy of what leaves", "definition": "The energy of the products apart less that of the path's end. It includes the surface's relaxation afterwards, and no barrier to it was searched for.", "eV": {"r²SCAN+rVV10": 0.32, "HSE06-D3(BJ)": 0.4, "rev-vdW-DF2": 0.28, "RPBE": -0.16, "ωB97M-V": 0.35}, "agreement": "The slab's 4 methods with dispersion agree on the sign, and span 0.12 eV, or 38% of r²SCAN+rVV10's value. RPBE, without dispersion, has the opposite sign to r²SCAN+rVV10.", "zero_point_term_to_add_eV": {"r²SCAN+rVV10": -0.04}}], "rate_constants": {"about": "log₁₀ of rates in s⁻¹ over one saddle at one site, by harmonic transition-state theory. Each takes its method's energies, and r²SCAN+rVV10's quantum vibrations of the atoms that the zero-point terms cover, with those under 50 cm⁻¹ raised to that. The spread is that of the methods with dispersion. It isn't the whole error, since tunnelling, other paths, anharmonic motion and the other atoms' entropy are left out. None is given where a barrier is too low for the theory, or from a molecule that the method binds by under 3kT. They haven't been checked against measurements, and aren't rates of growth or etching.", "tables": [{"of": "From the adsorbed complex over the saddle. The molecule can desorb instead, so this doesn't rank gases by how readily they react.", "rates": [{"celsius": 100, "log10_per_second": {"r²SCAN+rVV10": 7.2, "HSE06-D3(BJ)": 5.6, "rev-vdW-DF2": 8.2, "RPBE": 10.6, "ωB97M-V": 4.2}, "spread_in_decades": 4.0}, {"celsius": 200, "log10_per_second": {"r²SCAN+rVV10": 8.2, "HSE06-D3(BJ)": 7.0, "rev-vdW-DF2": 9.0, "RPBE": 10.9, "ωB97M-V": 5.9}, "spread_in_decades": 3.1}, {"celsius": 300, "log10_per_second": {"r²SCAN+rVV10": 8.9, "HSE06-D3(BJ)": 7.8, "rev-vdW-DF2": 9.5, "RPBE": 11.1, "ωB97M-V": 6.9}, "spread_in_decades": 2.6}, {"celsius": 400, "log10_per_second": {"r²SCAN+rVV10": 9.3, "HSE06-D3(BJ)": 8.4, "rev-vdW-DF2": 9.9, "RPBE": 11.2, "ωB97M-V": 7.7}, "spread_in_decades": 2.2}]}, {"of": "Backwards from the path's end over the saddle. The molecule can desorb instead, so this doesn't rank gases by how readily they react.", "rates": [{"celsius": 100, "log10_per_second": {"r²SCAN+rVV10": -14.5, "HSE06-D3(BJ)": -16.1, "rev-vdW-DF2": -13.4, "RPBE": null, "ωB97M-V": -16.8}, "spread_in_decades": 3.4}, {"celsius": 200, "log10_per_second": {"r²SCAN+rVV10": -9.0, "HSE06-D3(BJ)": -10.3, "rev-vdW-DF2": -8.2, "RPBE": null, "ωB97M-V": -10.8}, "spread_in_decades": 2.6}, {"celsius": 300, "log10_per_second": {"r²SCAN+rVV10": -5.4, "HSE06-D3(BJ)": -6.5, "rev-vdW-DF2": -4.7, "RPBE": null, "ωB97M-V": -6.9}, "spread_in_decades": 2.2}, {"celsius": 400, "log10_per_second": {"r²SCAN+rVV10": -2.9, "HSE06-D3(BJ)": -3.8, "rev-vdW-DF2": -2.3, "RPBE": null, "ωB97M-V": -4.1}, "spread_in_decades": 1.8}]}]}, "states": {"about": "All of these are r²SCAN+rVV10's, unless a key names another method. An atom's number is its place in the cell, and a bonded neighbour is any atom within about 1.3 times the sum of the covalent radii, which at a saddle can be a mere contact. Energies count from the surface before the step, with any arriving gas far away. An imaginary wavenumber is from DFT's curvature along a direction that the optimiser's model gave, so its size is a lower limit. Stiff vibrations are the harmonic ones above 1300 cm⁻¹, of the atoms around the reacting bonds alone. A slab's gap and edges are those of the whole thin slab at its k-points, surface states and underside included, so they aren't the material's own. Where a molecule has no bound empty level, its LUMO is a state of its box. The dipole is the whole cell's, and is positive where its positive end is on top.", "in_order": [{"state": "the surface before the step", "is": "a minimum", "lengths_Å": {"O94–H95": 0.96}, "stiff_vibrations_per_cm": [3848, 3870], "bonded_neighbours_Å": {"O94": "H95 0.96, Hf84 2.10, Hf55 2.20", "H95": "O94 0.96", "O103": "H104 0.96, Hf55 2.03"}, "bader_charges_e": {"O94": -1.3, "H95": 0.61, "O103": -1.26}, "gap_eV": {"r²SCAN+rVV10": 4.29, "HSE06-D3(BJ)": 5.31}, "band_edges_from_the_vacuum_eV": {"r²SCAN+rVV10": {"highest_filled": -5.69, "lowest_empty": -1.4}, "HSE06-D3(BJ)": {"highest_filled": -6.39, "lowest_empty": -1.07}}, "dipole_e_Å": 0.45}, {"state": "the arriving gas", "is": "a molecule of AlC₆H₁₅", "lengths_Å": {"Al106–C115": 1.96}, "bonded_neighbours_Å": {"Al106": "C115 1.96, C122 1.96, C108 1.96", "C115": "H119 1.10, H120 1.10, C114 1.53, Al106 1.96"}, "bader_charges_e": {"Al106": 2.32, "C115": -0.7}, "homo_lumo_gap_eV": {"r²SCAN+rVV10": 5.07, "HSE06-D3(BJ)": 5.74}}, {"state": "the adsorbed complex", "is": "a minimum off the path, the lowest that was found with the gas whole, which may lie at another site", "energy_eV": -2.01, "lengths_Å": {"Al106–C115": 2.0, "Al106–O100": 1.89, "H119–Hf69": 2.48}, "bonded_neighbours_Å": {"Hf69": "O80 2.08, O76 2.08, O57 2.14, O83 2.15, O40 2.19, O67 2.29, O54 2.34", "O100": "H101 0.99, Al106 1.89, Hf71 2.09", "Al106": "O100 1.89, C115 2.00, C108 2.00, C122 2.00", "C115": "H120 1.10, H119 1.10, C114 1.53, Al106 2.00", "H119": "C115 1.10"}, "bader_charges_e": {"Hf69": 2.71, "O100": -1.42, "Al106": 2.41, "C115": -0.6, "H119": -0.11, "sum over the atoms from the gas": 0.01}, "gap_eV": {"r²SCAN+rVV10": 3.4, "HSE06-D3(BJ)": 4.38}, "dipole_e_Å": -0.01, "other_bonds_since_the_reactants": "O100–Al106 formed"}, {"state": "the path's start", "is": "a minimum", "energy_eV": -1.79, "lengths_Å": {"H95–C115": 2.01, "Al106–O94": 3.1, "O94–H95": 0.98, "Al106–C115": 2.05, "Al106–O103": 1.88}}, {"state": "the saddle", "is": "a saddle", "energy_eV": -1.55, "lengths_Å": {"H95–C115": 1.43, "Al106–O94": 2.89, "O94–H95": 1.21, "Al106–C115": 2.15, "Al106–O103": 1.83}, "angles_deg": {"O94–H95–C115": 167, "Al106–C115–H95": 68, "H95–O94–Al106": 39, "C115–Al106–O94": 61}, "imaginary_wavenumber_per_cm": 957, "bonded_neighbours_Å": {"O94": "H95 1.21, Hf84 2.05, Hf55 2.08", "H95": "O94 1.21", "O103": "H104 1.00, Al106 1.83, Hf55 2.14", "Al106": "O103 1.83, C108 1.97, C122 1.99, C115 2.15", "C115": "H119 1.10, H120 1.10, C114 1.53, Al106 2.15"}, "bader_charges_e": {"O94": -1.3, "H95": 0.47, "O103": -1.45, "Al106": 2.42, "C115": -0.59}, "gap_eV": {"r²SCAN+rVV10": 3.7, "HSE06-D3(BJ)": 4.67}, "dipole_e_Å": 0.1}, {"state": "the path's end", "is": "a minimum", "energy_eV": -3.63, "lengths_Å": {"H95–C115": 1.09, "Al106–O94": 1.82, "O94–H95": 5.34, "Al106–C115": 5.29, "Al106–O103": 1.85}, "bonded_neighbours_Å": {"O94": "Al106 1.82, Hf84 2.04, Hf55 2.14", "H95": "C115 1.09", "O103": "H104 0.99, Al106 1.85, Hf55 2.16", "Al106": "O94 1.82, O103 1.85, C108 1.97, C122 1.98", "C115": "H95 1.09, H119 1.09, H120 1.09, C114 1.52"}, "bader_charges_e": {"O94": -1.47, "H95": -0.02, "O103": -1.44, "Al106": 2.46, "C115": 0.04}, "gap_eV": {"r²SCAN+rVV10": 3.75, "HSE06-D3(BJ)": 4.74}, "dipole_e_Å": 0.17}, {"state": "the surface after the step", "is": "a minimum", "lengths_Å": {"Al106–O94": 1.82, "Al106–O103": 1.85}, "stiff_vibrations_per_cm": [1436, 1451, 2971, 2983, 3018, 3032, 3287], "bonded_neighbours_Å": {"O94": "Al106 1.82, Hf84 2.04, Hf55 2.14", "O103": "H104 0.99, Al106 1.85, Hf55 2.16", "Al106": "O94 1.82, O103 1.85, C108 1.97, C122 1.98"}, "bader_charges_e": {"O94": -1.47, "O103": -1.44, "Al106": 2.46}, "gap_eV": {"r²SCAN+rVV10": 3.72, "HSE06-D3(BJ)": 4.71}, "band_edges_from_the_vacuum_eV": {"r²SCAN+rVV10": {"highest_filled": -5.57, "lowest_empty": -1.85}, "HSE06-D3(BJ)": {"highest_filled": -6.17, "lowest_empty": -1.46}}, "dipole_e_Å": 0.16}, {"state": "the leaving gas", "is": "a molecule of C₂H₆", "lengths_Å": {"H95–C115": 1.09}, "bonded_neighbours_Å": {"H95": "C115 1.09", "C115": "H95 1.09, H119 1.09, H120 1.09, C114 1.52"}, "bader_charges_e": {"H95": -0.02, "C115": 0.06}, "homo_lumo_gap_eV": {"r²SCAN+rVV10": 8.37, "HSE06-D3(BJ)": 8.77}}]}, "structures": {"about": "Positions in Å of the reacting groups and the atoms that hold them, with the vacuum along +z. The slab is periodic in its plane, so two bonded atoms may be printed a cell apart. The minima and saddles are r²SCAN+rVV10's.", "the path's start": "Hf55 4.18 4.74 16.76; Hf84 1.94 6.81 15.36; O94 2.98 6.49 17.14; H95 3.20 7.06 17.91; O103 5.19 5.60 18.38; H104 5.93 6.18 18.05; Al106 4.38 6.33 19.90; C107 7.14 6.96 20.77; C108 5.82 6.37 21.27; H109 7.90 7.05 21.55; H110 7.57 6.35 19.97; H111 7.00 7.97 20.36; H112 5.47 6.94 22.14; H113 6.00 5.36 21.65; C114 2.55 8.86 19.52; C115 3.95 8.26 19.34; H116 2.12 8.59 20.49; H117 2.54 9.96 19.49; H118 1.83 8.52 18.77; H119 4.34 8.54 18.35; H120 4.63 8.77 20.04; C121 1.42 5.42 19.89; C122 2.87 5.07 20.24; H123 1.06 6.27 20.48; H124 1.29 5.71 18.85; H125 0.72 4.59 20.09; H126 3.13 4.10 19.77; H127 2.92 4.84 21.31", "the saddle": "Hf55 4.16 4.77 16.72; Hf84 1.97 6.80 15.40; O94 3.00 6.46 17.14; H95 3.37 7.19 18.02; O103 5.22 5.58 18.39; H104 5.97 6.16 18.05; Al106 4.27 6.38 19.73; C107 6.88 7.39 20.76; C108 5.51 6.84 21.20; H109 7.53 7.64 21.61; H110 7.42 6.66 20.15; H111 6.78 8.30 20.16; H112 5.03 7.56 21.87; H113 5.67 5.95 21.81; C114 2.51 8.89 19.52; C115 3.75 8.27 18.86; H116 2.33 8.48 20.52; H117 2.60 9.98 19.64; H118 1.62 8.69 18.93; H119 3.92 8.75 17.89; H120 4.66 8.56 19.42; C121 1.31 5.53 19.79; C122 2.75 5.18 20.16; H123 0.95 6.40 20.35; H124 1.20 5.78 18.74; H125 0.61 4.71 20.02; H126 3.01 4.19 19.74; H127 2.80 5.01 21.25", "the path's end": "Hf55 4.15 4.73 16.66; Hf84 1.95 6.80 15.42; O94 2.92 6.41 17.17; H95 -0.29 9.95 19.55; O103 4.97 5.65 18.44; H104 5.76 6.19 18.19; Al106 3.42 6.56 18.91; C107 4.84 9.15 18.95; C108 3.63 8.42 19.52; H109 4.83 10.23 19.15; H110 5.78 8.75 19.36; H111 4.87 9.01 17.87; H112 2.71 8.93 19.21; H113 3.63 8.48 20.62; C114 1.05 11.63 19.21; C115 0.02 10.60 18.73; H116 1.94 11.14 19.62; H117 1.36 12.29 18.40; H118 0.64 12.26 20.00; H119 -0.86 11.10 18.33; H120 0.42 9.97 17.93; C121 0.77 5.55 19.63; C122 2.26 5.34 19.95; H123 0.45 6.56 19.89; H124 0.54 5.43 18.56; H125 0.11 4.86 20.18; H126 2.53 4.29 19.78; H127 2.42 5.49 21.02"}, "run_times": ["search for the step's paths with the learned potential PET-MAD and D3(BJ) (127 atoms): 8,675 s on 16 vCPUs (AMD EPYC).", "first guesses at the step's saddles with the learned potential PET-MAD and D3(BJ) (127 atoms): 566 s on 16 vCPUs (AMD EPYC).", "searches for saddles and their ends with a learned potential, and not DFT, 3 runs (127 atoms): 40 to 163 s each on one shared H100.", "turning groups about their bonds, with no energies: 3 s on 4 vCPUs (AMD EPYC).", "relaxations with a learned potential, and not DFT, 2 runs (119 to 127 atoms): 41 to 64 s each on one shared H100.", "checks of the proposed structures with the learned potential PET-MAD and D3(BJ), 2 runs (127 atoms): 88 to 328 s each on 8 vCPUs (AMD EPYC, Intel Xeon).", "r²SCAN+rVV10 relaxation in our DFT code, with the learned potential PET-MAD choosing the steps, 10 runs (105 to 127 atoms): 46 to 371 s each on 16 vCPUs (AMD EPYC, Intel Xeon).", "r²SCAN+rVV10 single point in our DFT code, with a search for lower electronic states, 13 runs (105 to 127 atoms): 93 to 425 s each on 16 vCPUs (AMD EPYC, Intel Xeon, Intel Xeon Platinum 8488C).", "r²SCAN+rVV10 relaxation of a molecule in our DFT code, with the learned potential PET-MAD choosing the steps, 3 runs (8 to 22 atoms): 24 to 64 s each on 8 vCPUs (AMD EPYC, Intel Xeon).", "r²SCAN+rVV10 single point of a molecule in our DFT code, with a search for lower electronic states, 3 runs (8 to 22 atoms): 20 to 59 s each on 8 vCPUs (AMD EPYC, Intel Xeon).", "r²SCAN+rVV10 search for saddles and their ends in our DFT code, with the learned potential PET-MAD choosing the steps (127 atoms): 2,448 s on 16 vCPUs (Intel Xeon).", "search for the lowest product with the learned potential PET-MAD and D3(BJ) (127 atoms): 689 s on 16 vCPUs (AMD EPYC).", "rev-vdW-DF2 single point in our DFT code, with a search for lower electronic states, 2 runs (105 to 119 atoms): 52 to 75 s each on 16 vCPUs (AMD EPYC, Intel Xeon).", "RPBE single point in our DFT code, with a search for lower electronic states, 2 runs (105 to 119 atoms): 57 to 62 s each on 16 vCPUs (Intel Xeon).", "HSE06-D3(BJ) single point in our DFT code, with a search for lower electronic states (119 atoms): 33 s on one H100.", "ωB97M-V single point in our DFT code, with a search for lower electronic states (119 atoms): 43 s on one H100.", "rev-vdW-DF2 single point of a molecule in our DFT code, with a search for lower electronic states, 2 runs (8 to 22 atoms): 21 to 24 s each on 8 vCPUs (AMD EPYC).", "RPBE single point of a molecule in our DFT code, with a search for lower electronic states, 2 runs (8 to 22 atoms): 15 to 16 s each on 8 vCPUs (AMD EPYC).", "HSE06-D3(BJ) single point of a molecule in our DFT code, with a search for lower electronic states (22 atoms): 9 s on one H200.", "ωB97M-V single point of a molecule in our DFT code, with a search for lower electronic states (22 atoms): 15 s on one H200.", "HSE06-D3(BJ) single point of a molecule in our DFT code, with a search for lower electronic states (8 atoms): 26 s on 8 vCPUs (AMD EPYC).", "ωB97M-V single point of a molecule in our DFT code, with a search for lower electronic states (8 atoms): 62 s on 8 vCPUs (AMD EPYC).", "HSE06-D3(BJ) single point in our DFT code, with a search for lower electronic states (105 atoms): 16 s on one H200.", "ωB97M-V single point in our DFT code, with a search for lower electronic states (105 atoms): 39 s on one H200.", "rev-vdW-DF2 single points on 4 structures in our DFT code, with a search for lower electronic states (127 atoms): 306 s on 16 vCPUs (AMD EPYC).", "RPBE single points on 4 structures in our DFT code, with a search for lower electronic states (127 atoms): 231 s on 16 vCPUs (Intel Xeon).", "HSE06-D3(BJ) single points on 4 structures in our DFT code, with a search for lower electronic states (127 atoms): 81 s on one H100.", "ωB97M-V single points on 4 structures in our DFT code, with a search for lower electronic states (127 atoms): 176 s on one H100.", "r²SCAN+rVV10 force constants by finite differences in our DFT code, 5 runs (105 to 127 atoms): 1,040 to 1,727 s each on 16 vCPUs (AMD EPYC, Intel Xeon).", "r²SCAN+rVV10 force constants by finite differences in our DFT code, 2 runs (8 to 22 atoms): 180 to 1,756 s each on 8 vCPUs (AMD EPYC, Intel Xeon)."]}